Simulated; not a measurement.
{"formula": "K2PbP4O12", "space_group": "I-4", "property": "electric field gradients and quadrupole couplings", "method": {"name": "r²SCAN", "program": "dft", "known_error": "In our tests on 74 crystals, 83 quadrupole couplings of various elements lay typically 10% from the measured ones, and within 25% four times in five, though small ones can be far off."}, "notes": ["The gradients are for atoms at rest. Vzz is the tensor's principal value of largest size. A coupling is the size of eQVzz/h, for the isotope's tabulated quadrupole moment Q (Stone, IAEA, INDC(NDS)-0833, 2021). A site's number counts its element's sites in the structure's order.", "Spin–orbit coupling is left out, which can move the gradients at and beside Pb. In our tests it moved some heavy elements' by next to nothing, and Bi's in Bi₂Se₃ by over half.", "We haven't compared a gradient at Pb with measurement, so the known error doesn't cover it.", "The remaining notes are on the crystal's structure and ground state.", "The gap in r²SCAN is typically 20 to 30% too narrow, by our tests.", "With spin–orbit coupling a gap in r²SCAN is usually too narrow, so it needn't be nearer the real one than the gap without."], "caution": "The crystal's structure or ground state is in some doubt; see the notes after the results.", "values": {"sites": {"K": {"Vzz_1e21_V_per_m2": -2.17, "asymmetry": 0.12, "Vzz_axis": "at right angles to c", "isotope": "39K", "quadrupole_coupling_size_MHz": 3.16, "highest_NQR_line_MHz": 1.59}, "Pb": {"Vzz_1e21_V_per_m2": 0.6, "asymmetry": 0.0}, "P": {"Vzz_1e21_V_per_m2": -7.98, "asymmetry": 0.62}, "O1": {"Vzz_1e21_V_per_m2": 13.0, "asymmetry": 0.41, "isotope": "17O", "quadrupole_coupling_size_MHz": 8.06, "highest_NQR_line_MHz": 2.35}, "O2": {"Vzz_1e21_V_per_m2": 7.74, "asymmetry": 0.26, "isotope": "17O", "quadrupole_coupling_size_MHz": 4.79, "highest_NQR_line_MHz": 1.42}, "O3": {"Vzz_1e21_V_per_m2": 8.22, "asymmetry": 0.15, "isotope": "17O", "quadrupole_coupling_size_MHz": 5.09, "highest_NQR_line_MHz": 1.52}}}, "structure": {"cell": {"a": 7.423, "c": 10.276}, "sites": [["K", "4e", 0, 0, 0.1729], ["Pb", "2c", 0, 0.5, 0.25], ["P", "8g", 0.1577, 0.2214, 0.5351], ["O", "8g", 0.0557, 0.8019, 0.562], ["O", "8g", 0.1105, 0.6959, 0.0381], ["O", "8g", 0.1919, 0.7578, 0.3348]], "relaxed_in": "r²SCAN", "starting_structure": "a calculated one from the Materials Cloud three-dimensional crystals database, as copied in the data set Massive Atomic Diversity"}, "ground_state": {"method": "r²SCAN", "program": "dft", "energy_above_hull_meV_per_atom": 0, "magnetic_order": "none"}, "notes_on_the_results": {"notes": ["Among the atoms of K, Vzz lies along 2 different directions.", "The remaining notes are on the crystal's structure and ground state.", "Learned potentials relaxed some other structures of this formula and put them higher, and DFT didn't calculate them, so one may still be lower."]}, "run_times": {"this_property": ["r²SCAN single point with electric field gradients (19 atoms, 5×5×5 k-mesh): 20 s on 4 vCPUs (AMD EPYC)."]}}